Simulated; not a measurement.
{"material": "amorphous SiO₂/largely crystalline HfO₂ with an oxide layer of 50% Al and 50% Tc", "family": "dipole layers between amorphous silica and largely crystalline hafnia", "design": {"dopant": "Tc", "codopant": "Al", "share": 50}, "added_cations_1e14_per_cm2": {"Al": 3.63, "Tc": 3.63}, "method": "Learned potentials made this structure. NEP89 quenched the two films, and PET-MAD relaxed them, and then, with every mass set to 25 u, melted the middle of the stack at 5000 K, held it at 3200 K for 4.5 ps, cooled it to 1400 K in 9 ps and then to 100 K, and relaxed it. r²SCAN at 500 eV (PAW, Γ point, dipole correction) then relaxed it for up to 12 steps, towards 0.12 eV/Å. Atoms tagged 0 stayed where the potentials put them, and those tagged 2 moved as one body. The undoped stacks' and crystalline oxides' values were calculated beforehand in the DFT code, with the same PAW files. A threshold shift is the vacuum step of a blank, which is the same stack with a layer of HfO₂, less this stack's. In trials with Tc alone, no chain of bonds joined the silica to the hafnia in 8 of 11 cells. The shift of such a cell is that of two separate faces with the oxide between them, and not of a bonded gate stack.", "check_against_measurements": "This method missed its check: for six elements, differences between mean shifts were 0.32 V off, where 0.25 was allowed and predicting no change gives 0.44. That supports a large change's direction, and not its size. The other quantities are unchecked. Measured with Al alone, in other stacks: +40 mV for each 10¹⁴/cm² (Suarez-Segovia et al., IEEE Electron Device Letters), and +0.12 V for 0.56 nm of its oxide (Zheng et al., IEEE Transactions on Electron Devices, 2022). No measured shift was compared for Tc.", "limits": "There is no silicon channel, gate metal or fixed charge, and the layer was put at the interface by hand. The potentials have no explicit long-range electrostatics. PET-MAD's energies favour large dipoles more than r²SCAN's do, so it probably exaggerates differences between layers. The slab's free faces can set its gap. The melt's height is fixed by an assumed volume for each oxide, which the added thickness mostly repeats.", "note": "This is one small glass. Its step scatters from glass to glass by 0.6 to 1.2 V, depending on the layer, so only the mean of many is a prediction. A state's shares are as the DFT code divides it among the atoms, and another division would give other shares.", "zero_of_the_shifts": "The blank only adds HfO₂ to HfO₂, which should shift nothing, yet its vacuum step lies 0.26 ± 0.05 V from that of the stack with no layer, for an unknown cause. So the zero of these shifts is unsure by about that much, and those from the blank were mostly more negative than the measured ones.", "left_out_of_the_mean_because": "the gap was under 0.2 eV", "r2SCAN": {"vacuum_step_hafnia_less_silica_eV": -2.621, "slab_gap_eV": 0.026, "highest_filled_state_shares": {"O": 0.95, "Si": 0.05, "Hf": 0.0, "Tc": 0.0, "Al": 0.0}, "lowest_empty_state_shares": {"O": 0.47, "Si": 0.0, "Hf": 0.01, "Tc": 0.5, "Al": 0.01}, "threshold_shift_V": 0.235, "largest_force_left_eV_per_angstrom": 0.105, "dopants": {"Al": {"effective_coordination_number": 4.05, "oxygen_bond_angstrom": 1.767, "share_of_its_oxygens_on_Si": 0.27, "share_of_its_oxygens_on_Hf": 0.53}, "Tc": {"effective_coordination_number": 3.77, "oxygen_bond_angstrom": 1.719, "share_of_its_oxygens_on_Si": 0.06, "share_of_its_oxygens_on_Hf": 0.25}}, "Si_O_Si_bridges": 45, "oxygens_on_one_Si": 7, "O_O_bonds": 0}, "structure_from_the_learned_potentials": {"cell_angstrom": [10.5, 10.5, 31.0], "elements": "O Si Si Si O O O Si O O O Si Si O Si O Si Si Si O Si O O Si O O O Si Si O O O O O Si O O Si O O Si O O O O Si O O Si O O O O Si O Si O O O Si Si O O Si O O O O O O O O Hf O O Hf O O O O Hf O O Hf Hf O Hf O O O Hf O Hf O O O O O Hf O Hf O O O Hf O O Hf O O Hf Hf O O Hf O O O O Hf Hf O O O O Hf O Hf O O Hf O O O Hf O O O Hf O Hf O O Hf O Tc O O O O Al O O Tc O Al O Tc O O O O O O O O O O O Al Al Tc", "tags": "1110001111100100011011100101100111000101100000110010101100000111001000012121221112122112221111122121211122121111212222112211112222121122222211211111111111111111111111111111", "positions_angstrom": [[3.841, 3.194, 12.583], [4.418, 4.396, 11.613], [6.595, 7.093, 9.444], [1.159, 3.825, 6.226], [6.919, 7.622, 6.242], [6.469, 1.469, 6.463], [10.357, 4.118, 10.153], [9.353, 3.478, 11.221], [7.74, 10.475, 11.24], [9.988, 0.776, 10.331], [3.934, 0.43, 13.522], [8.874, 3.632, 6.551], [10.361, 4.846, 8.727], [0.395, 7.909, 19.624], [3.841, 4.795, 6.03], [1.033, 4.197, 7.813], [7.846, 0.888, 7.14], [8.413, 0.96, 10.171], [3.463, 9.931, 10.488], [4.77, 3.497, 5.631], [7.288, 5.467, 11.708], [10.325, 2.714, 12.345], [5.979, 6.803, 19.599], [8.081, 8.376, 7.125], [1.217, 0.791, 8.463], [8.617, 4.597, 12.094], [1.856, 8.238, 7.643], [4.812, 9.56, 13.91], [0.648, 10.391, 9.664], [8.982, 2.022, 6.845], [10.392, 9.069, 9.095], [6.028, 4.458, 11.695], [5.68, 7.344, 10.766], [4.399, 8.151, 13.17], [2.26, 1.358, 7.36], [3.602, 4.779, 7.629], [3.718, 9.927, 8.853], [6.279, 0.035, 11.89], [2.317, 4.683, 5.437], [8.241, 2.53, 10.566], [4.195, 1.59, 12.342], [7.567, 8.204, 8.685], [1.594, 2.268, 6.211], [10.159, 4.002, 5.6], [4.715, 6.122, 5.708], [6.066, 3.047, 6.514], [3.861, 5.877, 11.989], [5.138, 9.844, 10.998], [0.318, 7.854, 8.119], [0.245, 6.421, 8.892], [1.764, 10.007, 10.698], [8.157, 9.908, 6.584], [7.515, 7.508, 15.707], [4.162, 3.597, 8.571], [5.821, 1.585, 12.13], [4.314, 7.441, 11.69], [7.372, 3.883, 5.99], [3.384, 2.216, 8.172], [7.768, 0.681, 8.726], [3.17, 9.232, 7.477], [5.41, 7.195, 6.718], [4.002, 4.012, 10.097], [7.599, 6.006, 10.178], [9.53, 7.512, 18.908], [5.585, 6.609, 8.233], [2.811, 0.039, 6.584], [3.451, 1.082, 11.018], [9.612, 7.793, 6.998], [8.996, 4.578, 7.874], [4.389, 8.449, 6.786], [5.712, 3.369, 8.086], [3.265, 8.262, 10.83], [4.169, 0.028, 25.134], [0.931, 8.894, 21.96], [5.641, 0.03, 23.749], [5.046, 10.445, 21.68], [2.876, 8.786, 25.506], [8.161, 7.028, 23.555], [9.107, 1.921, 21.414], [6.207, 8.846, 21.763], [2.777, 3.58, 19.271], [8.164, 3.529, 23.556], [10.177, 0.165, 13.814], [4.169, 3.529, 25.137], [6.753, 5.282, 24.04], [8.558, 10.037, 20.607], [7.005, 8.739, 19.839], [5.636, 7.03, 23.747], [0.07, 1.779, 25.557], [0.069, 8.78, 25.559], [10.427, 3.463, 21.616], [1.072, 5.22, 21.892], [1.417, 7.114, 21.106], [6.519, 5.072, 21.862], [3.441, 9.727, 17.99], [2.916, 0.03, 23.548], [5.317, 8.778, 25.562], [3.172, 7.448, 20.475], [9.421, 3.529, 25.137], [7.152, 6.474, 12.952], [1.502, 5.284, 24.035], [1.053, 1.773, 21.959], [3.823, 2.145, 20.341], [9.768, 6.21, 18.03], [1.506, 1.781, 24.034], [0.385, 7.032, 23.744], [7.994, 4.899, 15.316], [6.756, 1.779, 24.042], [9.377, 2.66, 15.158], [0.766, 0.373, 19.623], [0.143, 1.739, 18.205], [4.059, 6.386, 19.145], [5.641, 3.53, 23.75], [6.624, 3.33, 20.006], [1.505, 8.782, 24.032], [0.39, 0.031, 23.743], [0.068, 5.281, 25.56], [5.314, 5.28, 25.563], [1.765, 5.414, 19.124], [5.239, 3.493, 21.483], [9.419, 7.03, 25.136], [8.167, 0.023, 23.556], [3.366, 9.986, 20.926], [4.116, 7.058, 17.28], [4.061, 4.732, 20.453], [7.603, 1.46, 20.168], [2.914, 3.532, 23.553], [9.424, 0.027, 25.136], [8.127, 5.282, 25.51], [8.13, 1.782, 25.511], [7.401, 5.34, 20.092], [2.874, 5.285, 25.506], [9.963, 3.67, 17.485], [6.178, 8.942, 17.87], [6.754, 8.78, 24.04], [2.909, 7.039, 23.55], [0.388, 3.532, 23.744], [2.877, 1.782, 25.505], [4.166, 7.031, 25.135], [5.318, 1.779, 25.562], [10.352, 0.076, 21.468], [8.715, 1.553, 18.563], [8.127, 8.779, 25.513], [2.84, 0.414, 19.316], [7.134, 2.592, 16.514], [0.135, 3.183, 14.069], [4.028, 4.55, 17.877], [8.422, 7.185, 20.127], [1.569, 2.513, 14.6], [10.491, 8.528, 15.453], [7.546, 8.772, 16.789], [4.234, 3.397, 15.544], [6.337, 9.842, 13.369], [9.943, 10.102, 15.37], [9.323, 4.66, 20.266], [0.043, 4.856, 18.838], [8.244, 10.154, 15.827], [8.209, 3.844, 16.683], [7.488, 4.779, 17.981], [0.349, 0.58, 16.548], [4.807, 9.318, 15.478], [8.69, 8.691, 18.163], [2.267, 2.041, 18.064], [6.18, 1.7, 21.967], [2.594, 5.462, 15.488], [6.056, 0.135, 19.901], [0.734, 3.219, 19.691], [5.387, 5.755, 15.168], [0.251, 4.836, 14.207], [4.555, 8.77, 17.069], [7.012, 6.339, 14.635], [4.08, 4.978, 16.052]]}, "structure_after_r2SCAN": {"cell_angstrom": [10.5, 10.5, 31.0], "elements": "O Si Si Si O O O Si O O O Si Si O Si O Si Si Si O Si O O Si O O O Si Si O O O O O Si O O Si O O Si O O O O Si O O Si O O O O Si O Si O O O Si Si O O Si O O O O O O O O Hf O O Hf O O O O Hf O O Hf Hf O Hf O O O Hf O Hf O O O O O Hf O Hf O O O Hf O O Hf O O Hf Hf O O Hf O O O O Hf Hf O O O O Hf O Hf O O Hf O O O Hf O O O Hf O Hf O O Hf O Tc O O O O Al O O Tc O Al O Tc O O O O O O O O O O O Al Al Tc", "tags": "1110001111100100011011100101100111000101100000110010101100000111001000012121221112122112221111122121211122121111212222112211112222121122222211211111111111111111111111111111", "positions_angstrom": [[3.81, 3.226, 12.57], [4.403, 4.434, 11.615], [6.587, 7.1, 9.436], [1.159, 3.825, 6.226], [6.919, 7.622, 6.242], [6.469, 1.469, 6.463], [10.341, 4.143, 10.165], [9.321, 3.519, 11.217], [7.711, 10.5, 11.24], [9.979, 0.781, 10.337], [3.886, 0.474, 13.483], [8.874, 3.632, 6.551], [10.361, 4.846, 8.727], [0.335, 8.095, 19.684], [3.841, 4.795, 6.03], [1.033, 4.197, 7.813], [7.846, 0.888, 7.14], [8.405, 0.971, 10.167], [3.455, 9.956, 10.472], [4.77, 3.497, 5.631], [7.275, 5.514, 11.73], [10.33, 2.798, 12.355], [5.921, 6.986, 19.636], [8.081, 8.376, 7.125], [1.217, 0.791, 8.463], [8.588, 4.617, 12.121], [1.856, 8.238, 7.643], [4.764, 9.614, 13.89], [0.63, 10.4, 9.653], [8.982, 2.022, 6.845], [10.392, 9.069, 9.095], [6.006, 4.516, 11.77], [5.653, 7.376, 10.749], [4.388, 8.187, 13.165], [2.26, 1.358, 7.36], [3.602, 4.779, 7.629], [3.718, 9.927, 8.853], [6.258, 0.071, 11.891], [2.317, 4.683, 5.437], [8.23, 2.536, 10.588], [4.162, 1.636, 12.316], [7.567, 8.204, 8.685], [1.594, 2.268, 6.211], [10.159, 4.002, 5.6], [4.715, 6.122, 5.708], [6.066, 3.047, 6.514], [3.83, 5.912, 11.982], [5.106, 9.872, 11.02], [0.318, 7.854, 8.119], [0.245, 6.421, 8.892], [1.754, 10.049, 10.714], [8.157, 9.908, 6.584], [7.536, 7.826, 15.633], [4.162, 3.597, 8.571], [5.787, 1.619, 12.107], [4.299, 7.468, 11.683], [7.372, 3.883, 5.99], [3.384, 2.216, 8.172], [7.768, 0.681, 8.726], [3.17, 9.232, 7.477], [5.41, 7.195, 6.718], [4.029, 4.027, 10.1], [7.576, 6.019, 10.194], [9.49, 7.695, 18.932], [5.585, 6.609, 8.233], [2.811, 0.039, 6.584], [3.439, 1.114, 10.976], [9.612, 7.793, 6.998], [8.996, 4.578, 7.874], [4.389, 8.449, 6.786], [5.712, 3.369, 8.086], [3.237, 8.3, 10.839], [4.009, 0.191, 25.179], [0.844, 9.061, 22.002], [5.481, 0.192, 23.794], [4.981, 10.607, 21.698], [2.716, 8.948, 25.551], [8.001, 7.19, 23.599], [9.029, 2.085, 21.46], [6.127, 9.006, 21.782], [2.724, 3.783, 19.256], [8.005, 3.691, 23.6], [10.06, 0.497, 13.829], [4.009, 3.691, 25.181], [6.593, 5.444, 24.085], [8.492, 10.212, 20.624], [6.952, 8.911, 19.866], [5.476, 7.192, 23.791], [-0.09, 1.941, 25.602], [-0.09, 8.942, 25.604], [10.351, 3.63, 21.651], [0.979, 5.384, 21.94], [1.36, 7.28, 21.157], [6.428, 5.238, 21.895], [3.438, 9.904, 18.045], [2.756, 0.192, 23.593], [5.157, 8.94, 25.607], [3.112, 7.653, 20.526], [9.261, 3.691, 25.182], [7.177, 6.572, 12.935], [1.343, 5.446, 24.08], [0.968, 1.94, 21.994], [3.758, 2.349, 20.341], [9.741, 6.392, 18.061], [1.346, 1.943, 24.078], [0.225, 7.194, 23.789], [8.046, 5.226, 15.376], [6.596, 1.941, 24.087], [9.405, 3.006, 15.15], [0.707, 0.551, 19.645], [0.087, 1.933, 18.254], [3.999, 6.578, 19.211], [5.481, 3.692, 23.794], [6.558, 3.502, 20.041], [1.345, 8.944, 24.077], [0.23, 0.193, 23.788], [-0.092, 5.443, 25.604], [5.154, 5.443, 25.607], [1.689, 5.618, 19.221], [5.163, 3.663, 21.504], [9.259, 7.192, 25.181], [8.007, 0.185, 23.601], [3.28, 10.211, 20.964], [4.093, 7.251, 17.323], [4.016, 4.919, 20.46], [7.541, 1.636, 20.201], [2.754, 3.694, 23.597], [9.264, 0.189, 25.18], [7.967, 5.444, 25.555], [7.97, 1.944, 25.556], [7.329, 5.512, 20.132], [2.714, 5.448, 25.55], [9.947, 3.873, 17.53], [6.154, 9.126, 17.879], [6.594, 8.942, 24.084], [2.749, 7.201, 23.595], [0.228, 3.694, 23.789], [2.717, 1.944, 25.55], [4.006, 7.193, 25.18], [5.158, 1.941, 25.607], [10.292, 0.244, 21.487], [8.659, 1.763, 18.604], [7.967, 8.941, 25.557], [2.789, 0.615, 19.334], [7.166, 2.845, 16.458], [0.163, 3.43, 14.013], [3.89, 4.819, 17.874], [8.366, 7.354, 20.13], [1.584, 2.76, 14.575], [10.442, 8.803, 15.387], [7.538, 8.999, 16.812], [4.079, 3.836, 15.542], [6.296, 9.898, 13.377], [9.89, 10.372, 15.368], [9.246, 4.829, 20.304], [-0.019, 5.043, 18.905], [8.215, 10.433, 15.907], [8.224, 4.098, 16.688], [7.461, 4.968, 18.013], [0.313, 0.821, 16.549], [4.71, 9.416, 15.464], [8.67, 8.876, 18.178], [2.205, 2.231, 18.086], [6.087, 1.87, 22.0], [2.584, 5.998, 15.423], [5.989, 0.308, 19.925], [0.677, 3.4, 19.732], [5.41, 6.096, 15.235], [0.33, 5.084, 14.013], [4.532, 8.967, 17.087], [7.037, 6.603, 14.619], [4.007, 5.423, 16.055]]}, "run_times": ["melt and quench of 2 cells with the learned potential PET-MAD, 64 runs (172 atoms): 3,551 to 6,414 s each on 4 vCPUs (AMD EPYC, Intel Xeon).", "r²SCAN relaxation, 128 runs (172 atoms): 168 to 1,793 s each on 16 vCPUs (AMD EPYC, Intel Xeon).", "HSE06 single point, 2 runs (172 atoms): 1,101 to 1,253 s each on 16 vCPUs (AMD EPYC, Intel Xeon)."]}